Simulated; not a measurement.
{"formula": "CsThBS4", "space_group": "P2_1/m", "property": "Bader charges", "method": {"name": "r²SCAN+rVV10, with Bader's analysis of the density", "program": "our DFT code", "known_error": "In our tests on over 100 crystals, our DFT code's and VASP's mean charges of an element differed by 0.01 e in the median, and by about 0.3 e at most, in perchlorates, where our DFT code's match a calculation with all the electrons."}, "notes": ["A Bader charge is not an oxidation state: in a salt it's usually smaller, and in an alloy it also counts how the atoms share the space.", "Our own script averages the atoms' charges, and gives any maximum of the density on a bond between two like atoms of a non-metal or metalloid to those atoms.", "The values leave out spin–orbit coupling.", "The remaining notes are on the crystal's structure and ground state.", "The gap in r²SCAN+rVV10 is typically 20 to 30% too narrow, by our tests."], "values": {"mean_charges_e": {"Cs": 0.83, "Th": 2.37, "B": 1.56, "S": -1.19}, "mean_basin_volumes_Å3": {"Cs": 36.5, "Th": 20.1, "B": 3.8, "S": 27.9}}, "structure": {"cell": {"a": 5.996, "b": 6.489, "c": 9.158, "beta": 105.02}, "sites": [["Cs", "2e", 0.2394, 0.25, 0.4308], ["Th", "2e", 0.6889, 0.25, 0.9543], ["B", "2e", 0.1465, 0.25, 0.824], ["S", "2e", 0.171, 0.25, 0.0433], ["S", "2e", 0.8399, 0.25, 0.6966], ["S", "4f", 0.3149, 0.0065, 0.7884]], "relaxed_in": "r²SCAN+rVV10", "starting_structure": "a calculated one from the Alexandria database"}, "ground_state": {"method": "r²SCAN+rVV10", "program": "our DFT code", "energy_above_hull_meV_per_atom": 0, "magnetic_order": "none"}, "run_times": {"this_property": ["Our DFT code, r²SCAN+rVV10 single point with Bader charges (14 atoms, 120 k-points): 12 s on 16 vCPUs (Intel Xeon)."]}}